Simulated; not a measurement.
{"formula": "Rb3PrTb2Se6", "space_group": "C2/m", "property": "band gap", "method": {"name": "HSE06, without phonons or spin–orbit coupling", "program": "our DFT code", "known_error": "In our tests on six semiconductors with 4f electrons in the core, HSE06's gap was narrower than the measured one, mostly an edge of absorption, by 0.35 eV on average and by up to 0.6."}, "notes": ["HSE06's band edges were sought on its k-mesh, at points where the ground state's bands lie at or near their edges, and where its own levels pointed to a narrower gap. So a place that symmetry doesn't fix is usually taken from those bands, and is only rough.", "Real 4f levels can lie within the gap, and absorb light below it.", "Coordinates of k are in the reciprocal axes of the conventional cell.", "The remaining notes are on the crystal's structure and ground state.", "Pr and Tb are calculated as trivalent, with their 4f electrons held in the core, so those moments and levels are left out. Their PAW files are pslibrary's, regenerated with an added f projector that was set by agreement with VASP."], "values": {"band_gap_eV": 2.67, "gap_type": "indirect", "valence_top_at": "Γ", "conduction_bottom_at": "zone-boundary point k = (0, 1, 0)", "least_direct_gap_eV": 3.13, "least_direct_gap_at": "near k = (0.5, 0.39, −0.47)"}, "structure": {"cell": {"a": 7.382, "b": 12.788, "c": 8.28, "beta": 107.3}, "sites": [["Rb", "2a", 0, 0, 0], ["Rb", "4g", 0, 0.3355, 0], ["Pr", "2d", 0, 0.5, 0.5], ["Tb", "4h", 0, 0.1669, 0.5], ["Se", "4i", 0.2241, 0, 0.6998], ["Se", "8j", 0.2382, 0.3287, 0.7007]], "relaxed_in": "r²SCAN+rVV10", "starting_structure": "a calculated one from the Alexandria database"}, "ground_state": {"method": "r²SCAN+rVV10", "program": "our DFT code", "energy_above_hull_meV_per_atom": 3, "band_gap_eV": 2.19, "magnetic_order_without_4f_moments": "none"}, "run_times": {"this_property": ["Our DFT code, HSE06 single point with band energies (12 atoms, 3×3×3 k-mesh, bands at 6 k-points): 4.5 min on 16 vCPUs (Intel Xeon)."]}}